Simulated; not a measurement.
{"formula": "Pd6Sn2Te", "space_group": "P-62m", "property": "Mössbauer parameters", "of": {"nucleus": "119Sn"}, "method": {"name": "r²SCAN", "program": "dft", "known_error": "In our tests its isomer shifts missed 27 measured ones by 0.12 mm/s on average, and its splittings were typically a quarter off, and too large for tin(II)."}, "notes": ["The parameters are for atoms at rest. Velocities are for the γ ray of 23.87 keV. The splitting has the sign of eQVzz, for the excited level's tabulated quadrupole moment Q of −132 mb (Stone, IAEA, INDC(NDS)-0833, 2021).", "The isomer shift is against CaSnO₃ or SnO₂, from the density at the nucleus by a straight line that is fitted to the measured shifts of 27 sites. How well it ranks similar crystals hasn't been tested.", "Spin–orbit coupling is left out, which can move the gradients at and beside Sn and Te. In our tests it moved some heavy elements' by next to nothing, and Bi's in Bi₂Se₃ by over half."], "values": {"sites": {"Sn": {"isomer_shift_mm_per_s": 1.68, "quadrupole_splitting_mm_per_s": -1.48, "Vzz_1e21_V_per_m2": 17.9, "asymmetry": 0, "Vzz_axis": "along c"}}}, "structure": {"cell": {"a": 7.463, "c": 3.233}, "sites": [["Pd", "3f", 0.2953, 0, 0], ["Pd", "3g", 0.6244, 0, 0.5], ["Sn", "2c", "1/3", "2/3", 0], ["Te", "1b", 0, 0, 0.5]], "relaxed_in": "r²SCAN", "starting_structure": "a calculated one from the Alexandria database"}, "ground_state": {"method": "r²SCAN", "program": "dft", "energy_above_hull_meV_per_atom": 66, "magnetic_order": "none"}, "notes_on_the_results": {"notes": ["By Löwdin's projections, Sn's valence shell holds 1.38 s and 2.71 p electrons, of which the p orbital along the axis of Vzz holds 0.77 electrons, and the two across it 0.97 each on average. These counts move charge from anions to cations, so they compare only between sites with like neighbours, and to about 0.03 electron. In our tests such counts followed large changes of a gradient, but not always those of about 10%. In a few test crystals an s electron was worth about +3.6 mm/s of shift, and a p electron −0.4."]}, "run_times": {"this_property": ["r²SCAN single point with electric field gradients (9 atoms, 3,025 k-points): 17 s on 16 vCPUs (AMD EPYC).", "r²SCAN single point with electric field gradients (9 atoms, 1,620 k-points): 59 s on 4 vCPUs (AMD EPYC).", "r²SCAN single point (9 atoms, 735 k-points): 38 s on 4 vCPUs (AMD EPYC).", "Together these used 11 vCPU-minutes."]}}